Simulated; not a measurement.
{"formula": "SrCa3Te4", "space_group": "Cmmm", "property": "point defect", "of": {"defect": "La on Ca's site", "site": ["Ca", "4f", 0.25, 0.25, 0.5]}, "method": {"name": "DD-RSH-CAM supercell at one k-point, with the atoms held where r²SCAN+rVV10 left them after a search in PBEsol, and corrected for its size", "program": "VASP 6.6.1, with our DFT code for the band gap and the permittivities, and pydefect 0.10.1 for the correction", "known_error": "Seventeen donors' levels were 0.19 eV from measured ones on average, but the six deeper than 0.1 eV were 0.4 off and the worst 1.7."}, "notes": ["The remaining notes are on the crystal's structure and ground state.", "The gap in r²SCAN+rVV10 is typically 20 to 30% too narrow, by our tests.", "With spin–orbit coupling a gap in r²SCAN+rVV10 is usually too narrow, so it needn't be nearer the real one than the gap without."], "caution": "Some of these results are doubtful; see the notes after them.", "values": {"stable_charges": null, "transition_levels": null}, "structure": {"cell": {"a": 9.095, "b": 12.858, "c": 4.545}, "sites": [["Sr", "2a", 0, 0, 0], ["Ca", "2b", 0.5, 0, 0], ["Ca", "4f", 0.25, 0.25, 0.5], ["Te", "4h", 0.2586, 0, 0.5], ["Te", "4i", 0, 0.2543, 0]], "relaxed_in": "r²SCAN+rVV10", "starting_structure": "a calculated one from the Alexandria database"}, "ground_state": {"method": "r²SCAN+rVV10", "program": "our DFT code", "energy_above_hull_meV_per_atom": 9, "magnetic_order": "none"}, "notes_on_the_results": {"notes": ["Charges from +1 to −1 were calculated, in a supercell of 48 atoms whose images lie 12.0 Å apart. There, at one mean-value k-point, away from Γ, VASP relaxed ten defect structures with PBEsol, and then, with r²SCAN+rVV10, the best at each charge that the defect held. A relaxation stops, often at its first step in the second functional, once it is predicted to gain under 4 meV more in the first or 8 meV in the second, and that gain is counted. One that runs out of steps may have up to 50 meV left. The size correction (after Kumagai and Oba) uses a static permittivity of 11.2. Of two sites it is on the one that is lowest at a charge of +1, by 0.04 eV in PBEsol. Its other charges were started only there, and on another site its levels may differ.", "VASP then ran DD-RSH-CAM on three of the defect's structures and on the perfect cell, with the atoms held. Those are the states that were stable in r²SCAN or might become so, with any other spin that lay lowest in PBEsol but that neither of the two could hold, and the hybrid hasn't tested any other charge. The valence-band top is the perfect cell's highest level, moved by r²SCAN's step from its k-point to the true top, and the gap of 2.8 eV is DD-RSH-CAM's by our DFT code. These values leave out spin–orbit coupling, which narrows the ground state's gap by 0.27 eV. DD-RSH-CAM's share of exact exchange falls from 100% at short range to 17% at long range, which is the inverse of the crystal's electronic permittivity, and is half way between at 0.4 Å.", "Its levels in DD-RSH-CAM aren't settled, since at a charge of −1 a carrier has a wide orbital, which in so small a cell gains up to 0.3 eV too much by exchange with itself.", "Counting from the valence-band top, the study from r²SCAN+rVV10's energies, in HSE06's gap of 2.3 eV, has (+1/0) at 2.20 eV. That puts (+1/0) 0.11 eV below HSE06's conduction-band bottom. Not all of that study's levels are settled.", "These further numbers aren't settled. By DD-RSH-CAM's own states, at +1, 0 and −1, (+1/0) lies 0.38 eV below the conduction-band bottom, and (0/−1) lies 0.02 eV below the conduction-band bottom. The energy of so spread an electron depends on the cell. At its one k-point, the perfect crystal's lowest empty level lies 0.32 eV above the conduction-band bottom, and the electron gains up to 0.27 eV by exchange with itself."]}, "run_times": {"this_property": ["Our DFT code, r²SCAN DFPT permittivity and Born charges with their ground state (8 atoms, 54 k-points, further k-points of its own for the field's response): 34 s on 16 vCPUs (AMD EPYC).", "Our DFT code, RPA@r²SCAN dielectric matrix at one q-point with its ground state (8 atoms, 2 k-points, 1,109 empty bands, 150 eV screening cutoff): 18 s on 16 vCPUs (Intel Xeon).", "Our DFT code, DD-RSH-CAM single point (8 atoms, 45 k-points): 82 s on 16 vCPUs (Intel Xeon).", "Our DFT code, DD-RSH-CAM's screened stand-in single point with band energies (8 atoms, 45 k-points, bands at 1 k-point): 40 s on 16 vCPUs (Intel Xeon).", "Our DFT code, r²SCAN single point, 2 runs (8 atoms): 9 s (32 k-points) and 18 s (128 k-points) on 4 vCPUs (AMD EPYC).", "Our DFT code, r²SCAN single point with band energies, 2 runs (8 atoms, 32 k-points): 10 s (bands at 15 k-points) and 16 s (bands at 63 k-points) on 4 vCPUs (AMD EPYC).", "Our DFT code, HSE06 single point with band energies (8 atoms, 45 k-points, bands at 1 k-point): 47 s on 16 vCPUs (Intel Xeon).", "Our DFT code, r²SCAN single point with band energies (8 atoms, 105 k-points, bands at 4 k-points): 10 s on 4 vCPUs (Intel Xeon).", "Our DFT code, r²SCAN DFPT Γ-point phonons, permittivity and Born charges with their ground state (8 atoms, 54 k-points, further k-points of its own for the field's response): 1.9 min on 16 vCPUs (Intel Xeon).", "pydefect, finite-size charge corrections, 12 runs: 2 to 3 s each on 4 vCPUs, summing to 25 s.", "Its runs, timed or not, include those on the perfect crystal, and the semilocal search for the defect's structures."]}}